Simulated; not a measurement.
{"formula": "Eu2O2(CO3)", "space_group": "Cmcm", "property": "refractive index and optical absorption", "method": {"name": "r²SCAN by independent particles, moved to HSE06's gap, without excitons, local fields, phonons or spin–orbit coupling", "program": "dft", "known_error": "We have no test on magnets, and in our tests on 54 other crystals with direct gaps over 1.2 eV, it missed the refractive index measured below the gap by 3% on average."}, "notes": ["Spin–orbit coupling, which is left out, splits a partly filled f shell, and may change the gap and this spectrum markedly.", "The onsets share the error of HSE06's gap. We have no test on trivalent europium, whose empty 4f level may set the gap, and in our tests on three chalcogenides of divalent europium, whose gaps start from 4f levels, HSE06 was 1 to 1.5 eV narrower than the measured gap.", "The remaining notes are on the crystal's structure and ground state.", "r²SCAN puts Eu's filled 4f levels too high, which narrows the gap of a compound of divalent Eu or closes it, and its volume can be 5% too small. It also binds trivalent Eu too weakly, by about 0.6 eV for each Eu atom beyond its usual error, in our test against measurement.", "Beside the open 4f shell of trivalent Ce, Eu or Yb, the gap in r²SCAN usually opens at the 4f levels, and was 4 to 8 times too narrow in our tests on five oxides.", "r²SCAN can choose the wrong magnetic order, or give one to a crystal that really has none."], "caution": "Some of these results are doubtful; see the notes after them.", "structure": {"cell": {"a": 3.885, "b": 6.925, "c": 15.329}, "sites": [["Eu", "8f", 0, 0.1673, 0.094], ["C", "4c", 0, 0.4224, 0.25], ["O", "4c", 0, 0.2382, 0.25], ["O", "8f", 0, 0.1648, 0.5563], ["O", "8f", 0, 0.4909, 0.6758]], "relaxed_in": "r²SCAN", "starting_structure": "a calculated one, made by putting other elements into a structure from the Materials Project or the Crystallography Open Database and relaxing it with the learned potential PET-OMat"}, "values": {"refractive_index_at_long_wavelengths": 1.91, "electronic_permittivity": 3.64, "refractive_index_at_589_nm": 1.97, "refractive_index_at_589_nm_by_polarisation": {"along a": 1.85, "along b": 1.95, "along c": 2.1}, "birefringence_at_long_wavelengths": 0.21, "birefringence_at_589_nm": 0.25, "abbe_number": 18, "onset_of_direct_absorption_at_1_per_μm_eV": 3.28, "onset_above_band_gap_eV": 0.02, "onset_of_direct_absorption_at_10_per_μm_eV": 3.53, "direct_absorption_at_589_nm_per_μm": 0, "efficiency_of_an_ideal_solar_cell_0.5_μm_thick_by_direct_absorption_percent": 2.3}, "ground_state": {"method": "r²SCAN", "program": "dft", "energy_above_hull_meV_per_atom": 0, "magnetic_order": "ferromagnetic", "kind_of_order_is_decided_in_this_method": false}, "notes_on_the_results": {"notes": ["Every transition is moved up by 2.97 eV, which makes the least direct gap 3.28 eV, as in HSE06. That is also its band gap, to within 0.02 eV.", "The transition across r²SCAN's least direct gap, at Γ, is weak: its Kane energy 2|p|²/m is 0.01 eV, as a mean over polarisations (0.00 along a, 0.00 along b and 0.04 along c). No transition at that point up to 3.0 eV higher has a mean Kane energy of 1 eV.", "Some polarisation reaches 1 per μm at 3.28 eV, and at 3.45 eV all of them do, a spread of 0.16 eV. By axis, it is first reached at 3.45 eV along a, 3.39 eV along b and 3.28 eV along c.", "Up to 10 eV, the mean ε₂, smoothed by 0.1 eV, has peaks of 2.3 at 3.8 eV, 1.6 at 4.7 eV, 1.2 at 5.8 eV and 0.50 at 6.8 eV.", "The shift exceeds the gap that it corrects, so the strength of the absorption near the edge is uncertain. Where that absorption is strong, the index is uncertain too, even at long wavelengths. In a magnet one shift for all transitions is crude, and those within an ion's own shell, which colour many such crystals, are missing. Local fields, which are strong in a molecule or a molecular ion, would lower the index most along its bonds, and can halve the birefringence, though they hardly changed a carbonate's. r²SCAN misplaces the f levels of Eu, so the transitions from or to them are unreliable.", "The remaining notes are on the crystal's structure and ground state.", "Its Eu has a moment of about 6 μB, which marks it as trivalent, or nearly so. The real trivalent ion has no moment in its ground state, since its orbital moment, which is left out here, cancels its spin. r²SCAN also puts its one empty majority-spin 4f level at or just above the Fermi level, which closes any real gap or makes it far too narrow.", "The magnetic order is undecided, since the lowest states are too close to rank with confidence.", "The gap depends on the order: in r²SCAN and on the same k-points, another state, with opposed spins and no net moment, has a gap that is 0.11 eV wider."]}, "run_times": {"this_property": ["HSE06 single point with band energies (16 atoms, 54 k-points, bands at 5 k-points, spin-polarised): 51 s on 16 vCPUs (Intel Xeon).", "r²SCAN single point with independent-particle optics (16 atoms, 192 k-points, 96-point k-mesh for the optics, 174 bands, k·p interpolation between the k-points, spin-polarised): 55 s on 16 vCPUs (AMD EPYC).", "r²SCAN single point with independent-particle optics (16 atoms, 192 k-points, 1 k-point for the optics, 67 empty bands, spin-polarised): 43 s on 16 vCPUs (AMD EPYC).", "Together these used 40 vCPU-minutes."]}}